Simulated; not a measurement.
{"formula": "K2VAs2", "space_group": "Ibam", "property": "lattice thermal conductivity", "of": {"temperature_K": 300}, "method": {"name": "the phonons' Boltzmann equation with three-phonon, four-phonon and isotope scattering but none by spins, and wave-like tunnelling between branches, on forces from r²SCAN+rVV10", "program": "The DFT code, phono3py 4.13 and FourPhonon 1.3, with our own scripts for the force constants", "known_error": "In our test of r²SCAN near 300 K on 44 crystals that are bonded in three dimensions, it lay typically 13% above single crystals' measured values and 50% above polycrystals', and one in ten was off by a factor of 2. None of those was a metal or a magnet, or held hydrogen."}, "notes": ["The crystal is taken as perfectly ordered, and any mixing of its elements on one kind of site, as in a solid solution, would usually lower the conductivity, and greatly if their masses differ widely.", "The conductivity is a mean over directions, for the perfect lattice as it is at 0 K, whether or not that survives to this temperature.", "The force constants were fitted to the forces in 64 randomly displaced supercells, without the long-range forces of Born charges, for which the crystal's gap in r²SCAN+rVV10 is too narrow.", "The strongest bonds set the cubic forces' share, which says little of a loosely held atom.", "The carriers' medians are weighted by the heat that each mode carries, and that of the free path needn't be the product of the other two. These medians follow whichever modes still carry the heat, so more scattering can raise them.", "The carriers' speed along a direction is only its part that way, and the figures that name no direction are of the mean.", "Branches are counted from the lowest at each wavevector.", "The phonons' mesh has 990 wavevectors, and a listed mode's share of the heat is that of all its equivalent wavevectors together. The modes nearest Γ also stand for the longer waves that the mesh misses, so their shares, and those of the lowest frequencies, depend on the mesh.", "Tunnelling between branches is in the conductivity, and is left out of the shares of the heat and of the medians.", "The heat capacity and the diffusivity too are the vibrations' alone.", "Wavevectors q are in the reciprocal axes of the conventional cell. After ≡ comes the shortest equivalent one.", "The remaining notes are on the crystal's structure and ground state.", "r²SCAN+rVV10 can choose the wrong magnetic order, or give one to a crystal that really has none."], "caution": "The crystal's structure or ground state is in some doubt; see the notes after the results.", "values": {"conductivity_W_per_m_K": 2.2, "conductivity_by_axis_W_per_m_K": {"a": 1.2, "b": 0.99, "c": 4.3}, "isotopically_pure_conductivity_W_per_m_K": 2.2, "conductivity_in_100_nm_grains_W_per_m_K": 1.7, "conductivity_by_axis_within_one_100_nm_grain_W_per_m_K": {"a": 0.9, "b": 0.78, "c": 3.5}, "frequency_below_which_heat_is_carried_in_100_nm_grains_cm-1": {"50%": 51, "90%": 274}, "percent_of_heat_by_the_lowest_three_branches_in_100_nm_grains": 56, "lattice_thermal_diffusivity_mm2_per_s": 1.6, "isochoric_heat_capacity_MJ_per_m3_K": 1.34, "heat_carriers": {"median_free_path_nm": 14, "median_speed_km_per_s": 2.1, "median_lifetime_ps": 5.8, "percent_of_heat_capacity_that_carries_half_the_heat": 2.4}, "heat_carriers_along_the_best_direction": {"median_speed_km_per_s": 2.3, "median_lifetime_ps": 5.0, "percent_of_heat_capacity_that_carries_half_the_heat": 2.1}, "heat_carriers_along_the_worst_direction": {"median_speed_km_per_s": 1.2, "median_lifetime_ps": 5.8, "percent_of_heat_capacity_that_carries_half_the_heat": 0.75}, "frequency_below_which_heat_is_carried_cm-1": {"50%": 44, "90%": 251}, "percent_of_heat_by_frequency_cm-1": {"0 to 50": 56, "50 to 100": 21, "100 to 150": 7, "150 to 200": 2, "200 to 250": 2, "250 to 300": 7, "over 300": 5}, "percent_of_heat_by_branch": {"1": 19, "2": 21, "3": 23, "4": 7, "5": 1, "6": 1, "7 to 30": 27}, "modes_that_carry_the_most_heat": [{"branch": 3, "at": "q = (0, 1/5, 1/11)", "equivalent_wavevectors": 4, "frequency_cm-1": 26, "speed_km_per_s": 4.5, "lifetime_ps": 28, "percent_of_heat": 2.5}, {"branch": 3, "at": "q = (1/9, 1/5, 1/11)", "equivalent_wavevectors": 8, "frequency_cm-1": 31, "speed_km_per_s": 3.9, "lifetime_ps": 16, "percent_of_heat": 1.9}, {"branch": 3, "at": "q = (0, 0, 1/11)", "equivalent_wavevectors": 2, "frequency_cm-1": 25, "speed_km_per_s": 4.9, "lifetime_ps": 27, "percent_of_heat": 1.7}, {"branch": 3, "at": "q = (1/9, 0, 1/11)", "equivalent_wavevectors": 4, "frequency_cm-1": 29, "speed_km_per_s": 4.3, "lifetime_ps": 19, "percent_of_heat": 1.6}, {"branch": 2, "at": "q = (1/9, 0, 0)", "equivalent_wavevectors": 2, "frequency_cm-1": 11, "speed_km_per_s": 2.0, "lifetime_ps": 110, "percent_of_heat": 1.2}, {"branch": 2, "at": "q = (0, 0, 1/11)", "equivalent_wavevectors": 2, "frequency_cm-1": 10, "speed_km_per_s": 2.1, "lifetime_ps": 110, "percent_of_heat": 1.2}, {"branch": 1, "at": "q = (1/9, 1/5, 0)", "equivalent_wavevectors": 4, "frequency_cm-1": 12, "speed_km_per_s": 1.9, "lifetime_ps": 70, "percent_of_heat": 1.1}, {"branch": 1, "at": "q = (0, 1/5, 1/11)", "equivalent_wavevectors": 4, "frequency_cm-1": 12, "speed_km_per_s": 1.9, "lifetime_ps": 68, "percent_of_heat": 1.1}], "heat_capacity_weighted_anharmonic_linewidth_percent_of_frequency": 2.1, "cubic_forces_at_classical_thermal_displacements_percent_of_harmonic": 21, "four_phonon_percent_of_heat_carrying_phonons_scattering": 11, "tunnelling_percent_of_conductivity": 5}, "structure": {"cell": {"a": 7.125, "b": 13.334, "c": 6.178}, "sites": [["K", "8j", 0.1563, 0.3484, 0], ["V", "4a", 0, 0, 0.25], ["As", "8j", 0.1835, 0.0981, 0]], "relaxed_in": "r²SCAN+rVV10", "starting_structure": "a guess, made by putting other elements into another crystal's structure, and relaxing or resizing it with learned potentials"}, "ground_state": {"method": "r²SCAN+rVV10", "program": "dft", "energy_above_hull_meV_per_atom": 0, "magnetic_order": "antiferromagnetic"}, "notes_on_the_results": {"notes": ["The forces are those of the antiferromagnetic state that was calculated, at 0 K. Its spins then have less symmetry than the crystal, so the fit averages the force constants over their domains, and misses the harmonic forces by 1.3%. Heat that the spins carry is left out, and so is their scattering of phonons. That scattering would lower the lattice's part, above all where the spins are disordered. In our test at 300 K, MnF₂, MnO and MnTe, and NiO and Fe₂O₃ with a U, came out at 0.7 to 1.4 times their measured conductivities, but Cr₂O₃ at 3.4 times.", "The conductivity would be 15% higher without four-phonon scattering, and 3% lower in the relaxation-time approximation.", "Our own correction for the longest sound waves, which phono3py's mesh samples poorly, gives 8% of the conductivity.", "The grains' walls are taken to scatter every phonon. The conductivity in grains includes 0.12 W/(m K) of tunnelling, which was calculated again with the walls' scattering added to the modes' widths. The values by axis within one grain include tunnelling.", "Tunnelling isn't calculated again for the mean values without four-phonon scattering and with one isotope of each element, but is held at 0.12 W/(m K).", "By the fitted force constants, the lowest optical mode at Γ is 61 cm⁻¹, with 96% of its kinetic energy on As; and the lowest mode of the waves that double the cell, at the zone-boundary point q = (0, 0, 1) ≡ (0, 1, 0), is 18 cm⁻¹, with 71% of its kinetic energy on As and 29% on K. Under 40 cm⁻¹ the fit can be off by tens of cm⁻¹, and can hide a weak instability. A mode can be low because its atoms are heavy, so these shares needn't show which atom is held most loosely.", "A separate calculation of its harmonic spectrum, by frozen waves, found no imaginary mode at its own wavevectors.", "The remaining notes are on the crystal's structure and ground state.", "Calculated moments can open a gap as narrow as this crystal's in one that is really a metal, as r²SCAN's do in TaSe₂, though a real gap may also be wider."]}, "run_times": {"this_property": ["Drawing of randomly displaced supercells: 2 s on 4 vCPUs (AMD EPYC).", "r²SCAN+rVV10 single point, 68 runs (spin-polarised): from 67 s (60 atoms, 12 k-points) to 9.1 min (100 atoms, 18 k-points) on 16 vCPUs (Intel Xeon), summing to 4.1 h.", "phono3py and FourPhonon, phonon Boltzmann transport with three-phonon scattering and randomly sampled four-phonon processes, after a fit of force constants to given forces (10 atoms, 990 three-phonon q-points): 2.8 min on 16 vCPUs (AMD EPYC).", "Together these used 66 vCPU-hours."]}}